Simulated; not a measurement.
{"material": "amorphous Y₇₉Al₂₁ oxynitride with 7% N", "nominal_atomic_percent": {"Al": 8.57, "N": 4.14, "O": 55.03, "Y": 32.25}, "how_its_cells_were_made": "The learned potential PET-MAD-S 1.6 cooled 6 melts of about 98 atoms (starting temperature 3600 to 4100 K) at 78 to 91 K/ps, with its pressure corrected to DFT's, to 45% of their starting temperature, and then to 300 K in a few ps. VASP, in r²SCAN+rVV10 without spin, then relaxed each glass's atoms and volume at 0 K. Springs kept the hot anions from pairing. So fast a quench leaves more disorder than a real glass has, and the composition may really crystallise or unmix.", "cell": "Number 1 of 6. One cell's values scatter about the glass's.", "atoms_in_the_cell": {"Al": 8, "N": 4, "O": 54, "Y": 32}, "structure": {"method": "A learned potential's quench, last relaxed in r²SCAN+rVV10 by our DFT code.", "cubic_cell_side_angstrom": 11.117, "positions_angstrom": {"Al": [[5.78, 2.45, 1.13], [10.09, 5.93, 3.43], [4.89, 4.97, 6.17], [10.19, 0.08, 7.63], [1.34, 8.52, 7.61], [5.87, 6.66, 8.87], [3.14, 4.87, 4.1], [10.49, 8.48, 4.78]], "N": [[6.6, 4.26, 5.82], [5.17, 1.25, 2.36], [0.2, 7.19, 3.79], [4.16, 3.48, 4.6]], "O": [[5.03, 3.16, 10.79], [6.4, 8.39, 8.97], [8.78, 3.37, 8.31], [5.7, 9.82, 6.59], [0.08, 2.73, 0.52], [2.74, 9.52, 7.18], [1.0, 6.9, 0.76], [2.78, 3.18, 1.54], [5.55, 9.43, 2.3], [6.14, 7.57, 4.53], [8.97, 4.24, 10.87], [3.27, 8.39, 1.27], [6.32, 4.01, 1.84], [7.95, 8.92, 0.77], [8.52, 6.37, 2.81], [10.54, 4.44, 2.62], [6.01, 6.82, 1.42], [8.76, 8.46, 5.01], [2.21, 6.95, 7.66], [2.56, 4.96, 10.56], [3.5, 0.72, 5.17], [4.56, 6.75, 10.11], [7.57, 10.55, 3.57], [6.22, 1.38, 5.35], [2.28, 10.86, 2.63], [3.95, 4.07, 7.4], [9.49, 1.05, 6.29], [10.62, 0.65, 9.28], [8.19, 6.79, 7.26], [1.53, 2.79, 8.9], [11.03, 9.96, 4.02], [3.71, 6.14, 5.2], [3.26, 5.67, 2.5], [5.83, 10.75, 10.88], [3.47, 8.99, 4.48], [2.21, 0.63, 11.07], [0.55, 1.62, 3.65], [9.41, 0.77, 1.86], [0.03, 9.74, 0.83], [7.37, 1.98, 0.43], [9.13, 9.89, 8.17], [8.7, 2.6, 3.94], [0.85, 8.88, 9.25], [0.22, 8.25, 6.31], [1.48, 4.47, 4.57], [9.4, 7.05, 10.22], [0.09, 5.05, 7.76], [9.83, 5.29, 5.11], [6.37, 1.72, 8.16], [0.68, 10.93, 7.02], [6.91, 5.49, 9.71], [5.36, 6.4, 7.23], [3.69, 1.05, 8.53], [3.66, 9.57, 9.97]], "Y": [[7.29, 11.07, 1.39], [0.77, 6.13, 5.85], [2.22, 4.83, 8.41], [1.27, 4.81, 1.36], [4.2, 8.09, 6.38], [7.53, 8.38, 3.02], [3.81, 10.6, 1.06], [2.94, 2.55, 10.52], [10.62, 2.77, 9.53], [9.89, 9.13, 10.3], [10.75, 3.25, 4.65], [6.24, 3.07, 3.9], [4.4, 7.57, 3.09], [5.39, 10.72, 4.37], [0.53, 0.66, 1.47], [1.87, 10.46, 5.17], [4.62, 5.19, 0.7], [9.17, 2.94, 1.59], [7.76, 2.4, 6.6], [1.89, 11.01, 8.95], [8.09, 6.13, 0.56], [1.15, 8.54, 2.21], [2.47, 7.66, 10.4], [7.05, 3.21, 9.71], [7.71, 6.07, 5.32], [9.42, 0.39, 4.08], [3.03, 1.94, 3.33], [5.29, 10.73, 8.76], [9.23, 5.6, 8.63], [4.46, 2.06, 6.65], [7.68, 8.85, 7.03], [5.71, 8.52, 0.0]]}}, "density": {"method": "The volume that VASP's r²SCAN+rVV10 gave after the learned potential's quench.", "known_error": "It was 4% from the measured density (root mean square) in 45 oxide glasses and dense films.", "g_per_cm3": 4.81}, "thermal_conductivity": {"method": "Calculated by the harmonic theory of Allen and Feldman, in r²SCAN+rVV10 without spin, by our plane-wave PAW DFT code. That relaxed the cell's atoms again at its volume, to 0.003 eV/Å, and found its force constants by perturbation theory, at 500 eV and Γ. They were interpolated to 4×4×4 wavevectors, with the long-ranged forces of the Born charges. A mode's diffusivity sums its couplings to the others by the heat flux, and we gave that sum's delta function a Gaussian's standard deviation of 1.1 meV, which is four spacings of the lower half of the modes. The modes have Bose–Einstein statistics, and the structure is frozen at every temperature. Anharmonicity, the long free paths of sound waves, any electrons' heat and a film's interfaces are left out.", "known_error": "It usually reads low, and it failed its check on films. For about 55 bulk oxide glasses at room temperature, it gave a median 0.8 of the measured value, and 0.65 to 1.1 for eight in ten. About a quarter of those were measured as diffusivities, which we multiplied by our own heat capacities. For 19 oxide and nitride films the median was 0.8 too, but that range was 0.5 to 1.6, and it predicted the changes between one laboratory's films no better than assuming none. In–Zn and In–Ga–Zn oxides read 0.45 to 0.75, and no oxide of Hf or Zr could be checked. Other temperatures are nearly unchecked, and the cold values can be much lower still, as Si₃N₄'s was at 100 K.", "cautions": ["Some of these results are doubtful; see the notes after them."], "at_300_k_w_per_m_k": 0.929, "along_x_y_and_z_at_300_k_w_per_m_k": [0.824, 1.01, 0.95], "by_temperature_w_per_m_k": {"100 K": 0.502, "150 K": 0.678, "200 K": 0.796, "250 K": 0.875, "300 K": 0.929, "400 K": 0.993, "500 K": 1.03, "600 K": 1.05}, "notes_on_the_results": {"cautions": ["In this cell, some interpolated modes away from Γ are imaginary, and are left out."]}}, "dielectric_response": {"method": "Perturbation theory in r²SCAN+rVV10 by our DFT code, on a shifted 2×2×2 mesh, with the ions' part from the harmonic modes at Γ. One soft mode can dominate that part in a cell.", "known_error": "These weren't themselves checked against measurements. In 356 oxide cells both constants were a median 2% above those of a method in VASP, whose static constant erred by about 25% against measured oxides. That one was 1.6 to 1.8 times too high for five of nine films with much La or Zr, and only 0.4 to 0.6 of the four highest measured constants, those of Nb₂O₅, SrTa₂O₆, LaLuO₃ and a bismuth borate.", "electronic_dielectric_constant": 3.88, "static_dielectric_constant": 22.2, "mean_born_charges_e": {"Al": 2.57, "N": -2.66, "O": -2.35, "Y": 3.65}}, "run_times": ["r²SCAN+rVV10 relaxation, perturbation theory with a field and Allen–Feldman sums in our DFT code (98 atoms): 522 s on 16 vCPUs (AMD EPYC)."]}